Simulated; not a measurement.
{"formula": "RbMgBr3", "space_group": "P6_3/mmc", "property": "band gap", "method": {"name": "HSE06, without phonons or spin–orbit coupling, but for the values that name the coupling", "program": "dft"}, "structure": {"cell": {"a": 7.399, "c": 6.412}, "sites": [["Rb", "2c", "1/3", "2/3", 0.25], ["Mg", "2a", 0, 0, 0], ["Br", "6h", 0.835, 0.67, 0.25]], "relaxed_in": "r²SCAN+rVV10", "starting_structure": "a calculated one, made by putting other elements into a structure from the Materials Project or the Crystallography Open Database and relaxing it with the learned potential PET-OMat"}, "values": {"band_gap_eV": 5.23, "gap_type": "direct", "valence_top_at": "Γ", "conduction_bottom_at": "Γ", "least_direct_gap_eV": 5.23, "band_gap_with_spin_orbit_eV": 5.2}, "ground_state": {"method": "r²SCAN+rVV10", "program": "dft", "energy_above_hull_meV_per_atom": 0, "band_gap_eV": 4.72, "magnetic_order": "none"}, "notes_on_the_results": {"notes": ["The gap with spin–orbit coupling is HSE06's, less the 0.03 eV that the coupling takes from the gap in r²SCAN on this structure."], "on_the_method": {"known_error": "In our tests on ten ionic halides to which it gave 4 to 6 eV, HSE06 was 1.1 to 2.6 eV narrower than the measured band gap."}}, "run_times": {"this_property": ["HSE06 single point with band energies (10 atoms, 3×3×3 k-mesh, bands at 3 k-points): 8 s on 16 vCPUs (AMD EPYC).", "r²SCAN single point, 2 runs (10 atoms): 8 s (150 k-points) and 9 s (36 k-points) on 4 vCPUs (Intel Xeon).", "r²SCAN single point with band energies, 2 runs (10 atoms, 36 k-points): 10 s (bands at 3 k-points) and 11 s (bands at 40 k-points) on 4 vCPUs (Intel Xeon).", "r²SCAN+SOC single point with band energies (10 atoms, 36 k-points, with a search for the band edges over many further k-points): 14 s on 16 vCPUs (Intel Xeon).", "Together these used 8.4 vCPU-minutes.", "Of these, the runs added for a study of the band edges with spin–orbit coupling (methods run: r²SCAN, r²SCAN+SOC) used 6.3 vCPU-minutes.", "A calculation may also rest on runs that weren't added for it."]}}